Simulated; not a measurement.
{"formula": "HgTeO3", "space_group": "P-1", "property": "Seebeck coefficient against doping and temperature", "of": {"carriers": "holes"}, "method": {"name": "Boltzmann equation at a constant relaxation time, on HSE06's bands with spin–orbit coupling, as our own script fitted them to its levels and r²SCAN's", "program": "The DFT code and BoltzTraP2 26.3.1", "known_error": "In our only tests with gaps over 1 eV in r²SCAN, on three oxides and TiCoSb, whose gaps reach 2.2 eV, it fell short of all 14 measured coefficients, typically by a third."}, "notes": ["BoltzTraP2 interpolated the bands from 351 k-points that symmetry leaves distinct, and misses further points near the edges by about 1 meV.", "Each mass is that of one parabolic band with as many holes and the same conductivity or Seebeck coefficient.", "The values without an axis are for grains of all orientations side by side. In so low a symmetry the axes are the conductivity's principal ones, which are found anew at each doping and temperature.", "While one sign of carrier conducts, the coefficient depends on how the relaxation time changes with energy, and not on its length. The second set of values has scattering in proportion to the density of states, which in doped crystals missed measurements by more, nearly always falling short, and sometimes had the wrong sign.", "Doping only moves the Fermi level in the static crystal's bands, which is crude at 10²¹ per cm³. Phonon drag and polarons are left out, and whether the crystal can be so doped or so heated isn't calculated.", "The remaining notes are on the crystal's structure and ground state.", "The gap in r²SCAN is typically 20 to 30% too narrow, by our tests."], "caution": "Some of these results are doubtful; see the notes after them.", "structure": {"cell": {"a": 6.229, "b": 7.403, "c": 7.597, "alpha": 93.35, "beta": 114.26, "gamma": 92.45}, "sites": [["Hg", "2i", 0.0497, 0.2213, 0.3432], ["Hg", "2i", 0.4324, 0.5615, 0.7324], ["Te", "2i", 0.0046, 0.3474, 0.8238], ["Te", "2i", 0.471, 0.0226, 0.7413], ["O", "2i", 0.2009, 0.5097, 0.362], ["O", "2i", 0.2023, 0.5449, 0.9841], ["O", "2i", 0.2207, 0.3228, 0.6954], ["O", "2i", 0.2523, 0.9598, 0.4854], ["O", "2i", 0.2655, 0.9448, 0.8521], ["O", "2i", 0.3652, 0.1966, 0.2215]], "relaxed_in": "r²SCAN", "starting_structure": "a calculated one from the Materials Project"}, "values": {"net_doping_per_cm3": [1e+18, 1e+19, 1e+20, 1e+21], "seebeck_coefficient_microvolt_per_K": {"300 K": [606, 409, 218, 71], "600 K": [701, 503, 307, 131], "900 K": [758, 560, 363, 177]}, "seebeck_coefficient_with_scattering_by_density_of_states_microvolt_per_K": {"300 K": [546, 349, 163, 12], "600 K": [634, 436, 240, 61], "900 K": [690, 492, 295, 107]}, "seebeck_coefficient_by_axis_microvolt_per_K": {"best conducting": {"300 K": [606, 409, 218, 70], "600 K": [695, 497, 301, 120], "900 K": [745, 547, 350, 160]}, "second": {"300 K": [605, 408, 215, 62], "600 K": [701, 503, 307, 138], "900 K": [768, 570, 373, 191]}, "third": {"300 K": [613, 417, 238, 132], "600 K": [770, 573, 378, 199], "900 K": [828, 629, 432, 239]}}, "conductivity_over_relaxation_time_1e18_per_ohm_m_s": {"300 K": [0.016, 0.16, 1.6, 12], "600 K": [0.012, 0.12, 1.1, 9.1], "900 K": [0.0085, 0.085, 0.84, 7.1]}, "conductivity_over_relaxation_time_by_axis_1e18_per_ohm_m_s": {"best conducting": {"300 K": [0.032, 0.32, 3.1, 23], "600 K": [0.023, 0.23, 2.2, 17], "900 K": [0.016, 0.16, 1.6, 13]}, "second": {"300 K": [0.015, 0.15, 1.4, 9.7], "600 K": [0.01, 0.1, 1.0, 7.8], "900 K": [0.0077, 0.077, 0.75, 6.5]}, "third": {"300 K": [0.0019, 0.019, 0.17, 2.0], "600 K": [0.0019, 0.019, 0.19, 2.0], "900 K": [0.002, 0.02, 0.2, 1.9]}}, "fermi_level_below_the_valence_band_top_eV": {"300 K": [-0.12, -0.06, 0.01, 0.12], "600 K": [-0.3, -0.18, -0.06, 0.09], "900 K": [-0.52, -0.34, -0.16, 0.04]}, "conductivity_mass_in_electron_masses": {"300 K": [1.7, 1.7, 1.8, 2.4], "600 K": [2.4, 2.4, 2.5, 3.1], "900 K": [3.3, 3.3, 3.4, 4.0]}, "seebeck_mass_in_electron_masses": {"300 K": [2.4, 2.4, 2.4, 2.5], "600 K": [2.5, 2.5, 2.5, 2.5], "900 K": [2.6, 2.6, 2.6, 2.6]}, "highest_power_factor_over_relaxation_time_1e10_W_per_m_K2_s": {"300 K": 8.4, "600 K": 17, "900 K": 22}, "doping_at_that_power_factor_per_cm3": {"300 K": 3e+20, "600 K": 6e+20, "900 K": 1e+21}, "seebeck_coefficient_at_that_power_factor_microvolt_per_K": {"300 K": 150, "600 K": 171, "900 K": 177}, "gap_of_these_bands_eV": 3.53}, "ground_state": {"method": "r²SCAN", "program": "dft", "energy_above_hull_meV_per_atom": 12, "magnetic_order": "none"}, "notes_on_the_results": {"notes": ["The bands are r²SCAN's, corrected by a fit to HSE06's own levels at 37 k-points. Near the edges the fit misses a point that is left out of it by about 8 meV, on average.", "The bands have a gap of 3.53 eV, against a gap of 2.60 eV in r²SCAN with spin–orbit coupling.", "Within 0.3 eV of their top, the valence bands have maxima at the zone-boundary point k = (0.5, 0, 0) (one valley), at the zone-boundary point k = (0, 0, 0.5) (one valley, 0.10 eV lower) and at a point near k = (0.35, −0.04, 0.32) (2 valleys, 0.18 eV lower). Here k is in the reciprocal axes of the conventional cell. Valleys with a barrier of under 15 meV between them count as one.", "The highest power factor is sought among the dopings of 10¹⁷ to 10²¹ per cm³ that give the coefficient the carriers' own sign, and leave the Fermi level within 0.5 eV of the gap. At 900 K it is still rising at one of those limits.", "The remaining notes are on the crystal's structure and ground state.", "Only estimates put some other structures of this formula higher, so one may still be lower. They rest partly on a stored DFT result in the DFT code's r²SCAN+rVV10, shifted by a fit to the scale of the DFT code's r²SCAN, and partly on a structure that a learned potential relaxed, and DFT didn't."]}, "run_times": {"this_property": ["r²SCAN+SOC single point with band energies, 9 runs (20 atoms, 36 k-points): from 27 s (bands at 7 k-points) to 87 s (bands at 61 k-points) on 16 vCPUs, summing to 7.6 min.", "Gaussian-process model of a hybrid's correction to the bands, 3 runs: 3 s each on 4 vCPUs, summing to 9 s.", "HSE06+SOC single point with band energies, 4 runs (20 atoms, 12 k-points, light settings): from 40 s (bands at 6 k-points) to 2.0 min (bands at 9 k-points) on 32 vCPUs, summing to 4.5 min.", "BoltzTraP2, band interpolation and Boltzmann transport (20 atoms, 14 bands, 351 irreducible k-points): 7 s on 4 vCPUs (AMD EPYC).", "BoltzTraP2, band interpolation and search for valleys (20 atoms, 14 bands, 351 irreducible k-points): 4 s on 4 vCPUs (AMD EPYC).", "Together these used 4.5 vCPU-hours."]}}